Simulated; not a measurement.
{"formula": "Rb2YbI4", "space_group": "I4/mmm", "property": "electric field gradients and quadrupole couplings", "method": {"name": "r²SCAN+rVV10", "program": "dft", "known_error": "In our tests on 74 crystals, 83 quadrupole couplings of various elements lay typically 10% from the measured ones, and within 25% four times in five, though small ones can be far off."}, "notes": ["The gradients are for atoms at rest. Vzz is the tensor's principal value of largest size. A coupling is the size of eQVzz/h, for the isotope's tabulated quadrupole moment Q (Stone, IAEA, INDC(NDS)-0833, 2021). A site's number counts its element's sites in the structure's order.", "Spin–orbit coupling is left out, which can move the gradients at and beside Yb and I. In our tests it moved some heavy elements' by next to nothing, and Bi's in Bi₂Se₃ by over half.", "The remaining notes are on the crystal's structure and ground state.", "r²SCAN binds trivalent Yb too weakly, by about 0.6 eV for each Yb atom beyond its usual error, and divalent YbCl₂ by 0.4, in our tests against measurement.", "r²SCAN puts ytterbium's filled 4f states too high, so the real gap may be much wider than r²SCAN's.", "With spin–orbit coupling a gap in r²SCAN+rVV10 is usually too narrow, so it needn't be nearer the real one than the gap without."], "caution": "Some of these results are doubtful; see the notes after them.", "values": {"sites": {"Rb": {"Vzz_1e21_V_per_m2": -1.58, "asymmetry": 0.0, "isotope": "87Rb", "quadrupole_coupling_size_MHz": 5.11, "highest_NQR_line_MHz": 2.55}, "Yb": {"Vzz_1e21_V_per_m2": -4.21, "asymmetry": 0.0}, "I1": {"Vzz_1e21_V_per_m2": 9.26, "asymmetry": 0.81, "Vzz_axis": "at right angles to c (towards a neighbouring Yb)", "isotope": "127I", "quadrupole_coupling_size_MHz": 154, "highest_NQR_line_MHz": 42.1}, "I2": {"Vzz_1e21_V_per_m2": 6.74, "asymmetry": 0.0, "Vzz_axis": "along c (towards a neighbouring Yb)", "isotope": "127I", "quadrupole_coupling_size_MHz": 112, "highest_NQR_line_MHz": 33.6}}}, "structure": {"cell": {"a": 6.011, "c": 18.299}, "sites": [["Rb", "4e", 0, 0, 0.3632], ["Yb", "2a", 0, 0, 0], ["I", "4c", 0, 0.5, 0], ["I", "4e", 0, 0, 0.1685]], "relaxed_in": "r²SCAN+rVV10", "starting_structure": "a calculated one from the Alexandria database"}, "ground_state": {"method": "r²SCAN+rVV10", "program": "dft", "energy_above_hull_meV_per_atom": 59, "magnetic_order": "none"}, "notes_on_the_results": {"notes": ["By Löwdin's projections, I1's p orbital along the axis of Vzz holds 1.75 electrons, and the two across it 1.84 each on average; I2's p orbital along the axis of Vzz holds 1.82 electrons, and the two across it 1.88 each on average. These counts move charge from anions to cations, so they compare only between sites with like neighbours, and to about 0.03 electron. In our tests an imbalance of under 0.2 electron followed the gradient poorly.", "Where the asymmetry is near 1, Vzz's sign and axis say little."]}, "run_times": {"this_property": ["r²SCAN+rVV10 single point with electric field gradients (7 atoms, 147 k-points): 26 s on 4 vCPUs (Intel Xeon).", "r²SCAN+rVV10 single point (7 atoms, 147 k-points): 28 s on 4 vCPUs (Intel Xeon).", "Together these used 3.6 vCPU-minutes."]}}